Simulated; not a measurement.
{"formula": "C5H3Cl2NS5", "space_group": "P-1", "property": "orbital make-up of the electronic states", "method": {"name": "r²SCAN+rVV10, with Löwdin's projections of the states", "program": "our DFT code", "known_error": "In our tests on 61 crystals, our DFT code and VASP agreed within 0.05 eV on a centre and 1 point on a share nine times in ten, but another choice of orbitals often changes a share by 10 to 60% of itself, and typically moves a centre by 0.1 eV, or by 0.3 for an early metal's d and 0.7 for a metal's p."}, "notes": ["Our DFT code projects the states on free atoms' orbitals, made orthogonal by Löwdin's method, and our own script averages over energy, so counts and shares are approximate.", "A shell's centre is the mean energy of the middle 80% of its filled states, over all its element's atoms, and its marks are the means around their 10% and 90% points. Its count includes its share of the bonds, so a formally empty shell has one too.", "What a shell has below the lowest energy that is counted, as in the 2s bands of N, O and F, is left out, so its count can be short.", "Energies are from the valence-band top, and states are counted down to −12 eV. A shell may have gaps between its marks, so its centre is a mean and needn't be a level. Weight in a distant band can pull a mark far out, and the centre too.", "The shares of the highest filled and the lowest empty state are means over any states that are degenerate with them. Those within 0.3 eV can differ, since a flatter band nearby can outweigh that state.", "The rest of the states lies in shells that aren't named, such as most elements' outer s, or in no orbital, as between the atoms.", "The remaining notes are on the crystal's structure and ground state.", "In a crystal of molecules, the gap in r²SCAN+rVV10 was typically 35 to 45% narrower than by G₀W₀ in our tests."], "values": {"filled_shells": {"C 2p": {"electrons_per_atom": 2.6, "centre_eV": -5.41, "lower_mark_eV": -9.2, "upper_mark_eV": -0.7}, "H 1s": {"electrons_per_atom": 0.6, "centre_eV": -5.72, "lower_mark_eV": -8.4, "upper_mark_eV": -3.5}, "N 2p": {"electrons_per_atom": 2.7, "centre_eV": -5.79, "lower_mark_eV": -9.1, "upper_mark_eV": -1.3}, "S 3p": {"electrons_per_atom": 3.8, "centre_eV": -3.08, "lower_mark_eV": -6.6, "upper_mark_eV": -0.7}, "Cl 3p": {"electrons_per_atom": 5.0, "centre_eV": -4.04, "lower_mark_eV": -7.4, "upper_mark_eV": -2.2}}, "shares_within_0.3_eV_of_the_valence_band_top_percent": {"C 2p": 52, "S 3p": 25, "Cl 3p": 20, "N 2p": 1, "the rest": 3}, "shares_within_0.3_eV_of_the_conduction_band_bottom_percent": {"S 3p": 63, "C 2p": 16, "Cl 3p": 2, "the rest": 19}, "shares_of_the_highest_filled_state_percent": {"C 2p": 57, "Cl 3p": 21, "S 3p": 19, "N 2p": 1, "the rest": 3}, "shares_of_the_lowest_empty_state_percent": {"S 3p": 60, "C 2p": 19, "Cl 3p": 3, "the rest": 18}}, "structure": {"cell": {"a": 8.634, "b": 8.944, "c": 13.798, "alpha": 79.08, "beta": 87.7, "gamma": 84.01}, "sites": [["C", "2i", 0.0041, 0.321, 0.4689], ["C", "2i", 0.0927, 0.6313, 0.6106], ["C", "2i", 0.0955, 0.7235, 0.4471], ["C", "2i", 0.1027, 0.1366, 0.073], ["C", "2i", 0.2463, 0.6989, 0.4812], ["C", "2i", 0.3269, 0.1814, 0.9508], ["C", "2i", 0.3771, 0.5979, 0.6453], ["C", "2i", 0.3772, 0.1748, 0.1077], ["C", "2i", 0.4839, 0.8044, 0.9441], ["C", "2i", 0.4837, 0.1989, 0.9543], ["H", "2i", 0.0335, 0.1556, 0.007], ["H", "2i", 0.0564, 0.2158, 0.1205], ["H", "2i", 0.0991, 0.0192, 0.1128], ["H", "2i", 0.3728, 0.4802, 0.6842], ["H", "2i", 0.3741, 0.6742, 0.6985], ["H", "2i", 0.4837, 0.6066, 0.601], ["N", "2i", 0.245, 0.6408, 0.5805], ["N", "2i", 0.2623, 0.1644, 0.0441], ["S", "2i", 0.042, 0.7952, 0.3259], ["S", "2i", 0.0602, 0.9865, 0.6684], ["S", "2i", 0.1639, 0.5563, 0.0813], ["S", "2i", 0.205, 0.3224, 0.4652], ["S", "2i", 0.2716, 0.5604, 0.9456], ["S", "2i", 0.2868, 0.0939, 0.4787], ["S", "2i", 0.2904, 0.0118, 0.6289], ["S", "2i", 0.3064, 0.7881, 0.894], ["S", "2i", 0.3395, 0.5651, 0.1772], ["S", "2i", 0.3875, 0.7908, 0.1461], ["Cl", "2i", 0.0472, 0.5734, 0.7312], ["Cl", "2i", 0.2191, 0.1865, 0.8501], ["Cl", "2i", 0.3376, 0.1626, 0.2301], ["Cl", "2i", 0.4138, 0.7321, 0.4164]], "relaxed_in": "r²SCAN+rVV10", "starting_structure": "a measured one from the Crystallography Open Database"}, "ground_state": {"method": "r²SCAN+rVV10", "program": "our DFT code", "energy_above_hull_meV_per_atom": 241, "magnetic_order": "none"}, "run_times": {"this_property": ["Our DFT code, r²SCAN+rVV10 single point with density of states (64 atoms, 3×3×3 k-mesh, 196-point k-mesh for the density of states): 5.0 min on 16 vCPUs (Intel Xeon)."]}}